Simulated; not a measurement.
{"layers_of": "O", "formula": "O", "series": "Only the coverage changes.", "face": "D0₂₃-ZrAl₃(110)", "about": "Part of a network of reactions for the thermal atomic layer deposition of ZrAl3 on itself. The slab was cut from the crystal at rev-vdW-DF2's lattice (a = 4.007, c = 17.296 Å), and is 8.6 Å thick, with its lowest 57% of atoms held and Al outermost. In rev-vdW-DF2 it had the lowest surface energy of 26 endings of 5 low-index faces that aren't polar, each in its smallest cell, at chemical potentials midway between those of the film's equilibria with its two neighbouring solids. In rev-vdW-DF2's tests of this slab with Cl, CO and an adatom, a finer k-mesh than the energies' moved an energy of adsorption by up to 0.03 eV (1.9%), a wider cell (where the site was the same) by 0.01 eV (0.7%), and more held layers by 0.05 eV (3.6%), where the percentages are of those energies' mean size. The film is taken to be this form of the crystal, though it may grow in another, or be amorphous.", "method": "Plane-wave PAW DFT in our DFT code. rev-vdW-DF2 made the structures and vibrations, from starts that learned potentials proposed, and r²SCAN+rVV10, optB88-vdW and RPBE are single points on those structures. optB88-vdW is close kin to rev-vdW-DF2, so their agreement shows little. RPBE has no dispersion, so it binds large fragments too weakly, to the slab and to each other. A star marks what is adsorbed. Energies are electronic, with no zero-point energy unless they say so. PET-MAD ran with D3 dispersion. The slab is Al66Zr18, with its lowest 48 atoms held, in a cell of 1.47 nm² by 25 Å, with a dipole correction. Its k-mesh is 2×2 shifted for structures and 3×3 shifted for energies, which are extrapolated from a Gaussian smearing of 0.2 eV. Each energy had a search for lower electronic states. rev-vdW-DF2's also tested for a magnet, and the other methods have spin only where it found one. Each layer is the lowest that was found with every copy whole and touching the slab, and with no atom of the slab over about 1.8 Å from its site. It has to repeat with the cell, so an order that doesn't fit is missed. Copies may not come within bonding distance, of about 1.25 single bonds, except by metal, Si or B atoms, or as bare P. Nothing here tests a layer against breaking up, or against a compound of the film.", "known_errors": ["Against 9 binding energies of H, O and small molecules on Ru, Rh and Ir, derived from measurements, the mean absolute error was 0.33 eV (29% of the mean size) in rev-vdW-DF2, 0.49 (43%) in r²SCAN+rVV10, 0.33 (29%) in optB88-vdW and 0.29 (25%) in RPBE. In rev-vdW-DF2, all of them were too strong. RPBE's error is mostly that of NH₃ and two alkanes, which it binds too weakly or not at all. In rev-vdW-DF2, 7 differences between them of over 0.2 eV (0.61 on average) were 25% off, and 100% had the right sign. So rev-vdW-DF2 missed our pass mark (0.2 eV and 25%, with differences under 50% off and 85% right in sign). Trends between faces are barely tested. No measured case had a halogen, a precursor or a large ligand, or was on Mo or a compound.", "Against the 7 densest layers seen in vacuum on Ru and Rh, the mean absolute error was 0.10 of a layer (17% of the mean size) in rev-vdW-DF2, 0.14 (23%) in r²SCAN+rVV10, 0.10 (17%) in optB88-vdW and 0.08 (14%) in RPBE. Ours end where one more molecule binds by under 30 kT, partly at assumed temperatures, and Cl's and Br's were 56% and 31% too dense in rev-vdW-DF2, though slow sticking may limit the measured ones. Against 2 measured falls of binding with coverage on Ru, the mean absolute error was 0.18 eV (41% of the mean size) in rev-vdW-DF2, 0.15 (34%) in r²SCAN+rVV10, 0.18 (40%) in optB88-vdW and 0.07 (16%) in RPBE. So rev-vdW-DF2 met our pass mark (20% in the layers, and 0.2 eV and 50% in the falls). No measured case was of a large ligand, or on Mo or a compound.", "For 42 random fragments and faces, a search twice as long from another seed differed by 0.010 eV a copy on average over 216 counts (4% of their mean change with coverage), and 0.24 at worst, where no atom of the slab had moved by over 0.8 Å. Where one had, it was 0.037 eV a copy on average over 69 counts (11% of their mean change with coverage), and 0.23 at worst.", "In 54 random cases with no spin in the narrower cells, VASP's r²SCAN+rVV10 gave the changes in a copy's mean energy with coverage within 0.011 eV of this program's on average (2.4% of their mean size), and 0.05 eV at worst."], "search": "At each count the learned potential PET-MAD began 64 to 96 relaxations, of ordered and random arrangements and of changes to the lowest. Another learned potential also ranked the lowest, with short anneals. DFT relaxed up to 4 of each count, and a lower one may exist.", "reaction": "½ O2(g) → O*", "how_to_read": "A further copy's energy is the mean for those added since the row before. Structures have z from the clean slab's highest atom. Only the last listed copy vibrates, with everything else still, and it needn't be a typical one.", "clean_face_in_rev-vdW-DF2": {"sides_Å": [[12.13, 0.0], [-0.21, 12.12]], "repeats_of_its_smallest_cell": 3, "work_function_eV": 4.21, "highest_atoms_Å": "Zr 9.42 6.63 -1.50; Zr 5.44 2.59 -1.50; Zr 1.26 10.68 -1.50; Zr 10.65 1.44 -1.50; Zr 6.47 9.53 -1.50; Zr 2.50 5.49 -1.50; Al 0.51 3.47 -1.13; Al 8.45 11.56 -1.13; Al 4.48 7.51 -1.12; Al 7.44 4.61 -1.13; Al 3.46 0.57 -1.13; Al 11.41 8.65 -1.13; Al 4.97 5.06 0.00; Al 1.00 1.02 0.00; Al 8.94 9.10 0.00; Al 6.94 7.06 0.00; Al 2.97 3.02 0.00; Al 10.91 11.10 0.00; Al 12.02 6.06 -0.31; Al 8.05 2.02 -0.31; Al 3.87 10.10 -0.31; Al 10.03 4.04 -0.31; Al 5.85 12.12 -0.31; Al 1.88 8.08 -0.31"}, "layers": [{"copies": 1, "per_nm²": 0.7, "each_further_copy_eV": {"rev-vdW-DF2": -4.3, "r²SCAN+rVV10": -4.4, "optB88-vdW": -4.43, "RPBE": -3.78, "range": "0.65 eV, 15% of their mean size (0.13 eV without RPBE)", "signs": "agree"}, "in_rev-vdW-DF2": {"copies_by_their_bonds": {"O to 2 Al and 1 Zr": 1}, "bonds_to_the_slab_Å": {"O–Al": "1.79", "O–Zr": "2.29"}, "mean_bader_charge_e": -1.65, "work_function_eV": 4.22, "largest_move_of_a_slab_atom_Å": 0.18, "the_last_copy's_wavenumbers_cm-1": "286 386 603", "structure_Å": "O 5.32 10.67 0.27"}}, {"copies": 6, "per_nm²": 4.1, "each_further_copy_eV": {"rev-vdW-DF2": -4.33, "r²SCAN+rVV10": -4.47, "optB88-vdW": -4.46, "RPBE": -3.86, "range": "0.61 eV, 14% of their mean size (0.14 eV without RPBE)", "signs": "agree"}, "mean_of_all_copies_eV": {"rev-vdW-DF2": -4.33, "r²SCAN+rVV10": -4.46, "optB88-vdW": -4.46, "RPBE": -3.85}, "in_rev-vdW-DF2": {"copies_by_their_bonds": {"O to 2 Al and 1 Zr": 5, "O to 2 Al": 1}, "bonds_to_the_slab_Å": {"O–Al": "1.72 to 1.82", "O–Zr": "2.22 to 2.60"}, "to_the_nearest_other_copy_Å": "3.02 to 3.73", "mean_bader_charge_e": -1.66, "work_function_eV": 4.53, "largest_move_of_a_slab_atom_Å": 0.52, "the_last_copy_is_bonded": "O to 2 Al and 1 Zr", "the_last_copy's_wavenumbers_cm-1": "243 440 625", "structure_Å": "O 1.42 6.50 0.33; O 1.84 1.93 1.15; O 6.57 1.62 0.41; O 4.13 3.94 0.47; O 0.38 11.37 0.56; O 5.33 10.61 0.42"}}, {"copies": 9, "per_nm²": 6.1, "each_further_copy_eV": {"rev-vdW-DF2": -4.3, "r²SCAN+rVV10": -4.49, "optB88-vdW": -4.43, "RPBE": -3.86, "range": "0.63 eV, 15% of their mean size (0.19 eV without RPBE)", "signs": "agree"}, "mean_of_all_copies_eV": {"rev-vdW-DF2": -4.32, "r²SCAN+rVV10": -4.47, "optB88-vdW": -4.45, "RPBE": -3.85}, "in_rev-vdW-DF2": {"copies_by_their_bonds": {"O to 2 Al and 1 Zr": 7, "O to 2 Al": 2}, "bonds_to_the_slab_Å": {"O–Al": "1.71 to 1.82", "O–Zr": "2.12 to 2.59"}, "to_the_nearest_other_copy_Å": "2.81 to 3.27", "mean_bader_charge_e": -1.66, "work_function_eV": 4.84, "largest_move_of_a_slab_atom_Å": 0.61, "the_last_copy_is_bonded": "O to 2 Al and 1 Zr", "the_last_copy's_wavenumbers_cm-1": "368 473 481", "structure_Å": "O 5.42 10.63 0.53; O 4.11 3.96 0.41; O 1.83 2.00 1.20; O 9.86 10.07 1.10; O 10.49 5.50 0.41; O 2.40 9.54 0.50; O 1.49 6.45 0.50; O 6.54 1.63 0.41; O 0.36 11.47 0.58"}}, {"copies": 12, "per_nm²": 8.2, "mean_of_all_copies_eV": {"rev-vdW-DF2": -4.38, "r²SCAN+rVV10": -4.53, "optB88-vdW": -4.52, "RPBE": -3.86}, "in_rev-vdW-DF2": {"copies_by_their_bonds": {"O to 2 Al and 1 Zr": 7, "O to 2 Al": 3, "O to 3 Al and 1 Zr": 1, "O to 3 Al": 1}, "bonds_to_the_slab_Å": {"O–Al": "1.70 to 1.98", "O–Zr": "2.08 to 2.49"}, "to_the_nearest_other_copy_Å": "2.64 to 3.00", "mean_bader_charge_e": -1.67, "work_function_eV": 4.72, "largest_move_of_a_slab_atom_Å": 1.08, "the_last_copy_is_bonded": "O to 2 Al and 1 Zr", "the_last_copy's_wavenumbers_cm-1": "299 423 656", "structure_Å": "O 1.93 2.12 1.26; O 10.16 9.67 1.29; O 0.35 11.67 0.56; O 9.56 2.81 0.46; O 4.84 11.05 1.12; O 4.81 2.06 0.64; O 6.71 3.75 -0.05; O 9.93 0.03 -0.11; O 7.73 10.24 -0.01; O 7.28 0.81 0.48; O 3.68 4.63 0.63; O 2.32 9.53 0.34"}}, {"copies": 15, "per_nm²": 10.2, "mean_of_all_copies_eV": {"rev-vdW-DF2": -4.36, "r²SCAN+rVV10": -4.53, "optB88-vdW": -4.51, "RPBE": -3.85}, "in_rev-vdW-DF2": {"copies_by_their_bonds": {"O to 2 Al and 1 Zr": 10, "O to 2 Al": 3, "O to 3 Al": 1, "O to 3 Al and 1 Zr": 1}, "bonds_to_the_slab_Å": {"O–Al": "1.69 to 1.97", "O–Zr": "2.11 to 2.55"}, "to_the_nearest_other_copy_Å": "2.65 to 3.05", "copies_under_a_slab_atom": 1, "mean_bader_charge_e": -1.67, "work_function_eV": 4.98, "largest_move_of_a_slab_atom_Å": 0.93, "the_last_copy_is_bonded": "O to 2 Al and 1 Zr", "the_last_copy's_wavenumbers_cm-1": "314 482 622", "structure_Å": "O 7.41 0.83 0.42; O 6.56 3.73 -0.07; O 10.53 5.54 0.43; O 1.91 2.05 1.38; O 7.97 10.25 -0.13; O 0.48 11.70 0.54; O 10.30 9.85 1.48; O 5.97 6.18 1.31; O 8.47 7.51 0.57; O 4.88 1.83 0.72; O 1.45 6.53 0.51; O 5.30 10.76 0.53; O 3.62 4.39 0.60; O 2.37 9.59 0.45; O 10.06 0.18 0.01"}}, {"copies": 18, "per_nm²": 12.2, "mean_of_all_copies_eV": {"rev-vdW-DF2": -4.41, "r²SCAN+rVV10": -4.57, "optB88-vdW": -4.56, "RPBE": -3.89}, "in_rev-vdW-DF2": {"copies_by_their_bonds": {"O to 2 Al and 1 Zr": 10, "O to 2 Al": 4, "O to 3 Al and 1 Zr": 2, "O to 3 Al": 2}, "bonds_to_the_slab_Å": {"O–Al": "1.69 to 1.98", "O–Zr": "2.10 to 2.52"}, "to_the_nearest_other_copy_Å": "2.56 to 3.18", "copies_under_a_slab_atom": 4, "mean_bader_charge_e": -1.67, "work_function_eV": 4.96, "largest_move_of_a_slab_atom_Å": 1.62, "the_last_copy_is_bonded": "O to 2 Al", "the_last_copy's_wavenumbers_cm-1": "228 445 767", "structure_Å": "O 3.89 4.11 0.31; O 8.14 7.45 0.62; O 5.31 8.31 0.08; O 5.11 2.32 1.69; O 10.54 5.67 0.57; O 1.52 6.47 0.50; O 9.49 2.70 0.41; O 7.62 10.15 0.09; O 7.30 0.77 0.51; O 2.53 9.47 0.41; O 2.09 1.87 1.59; O 4.80 11.25 1.18; O 10.16 9.73 1.45; O 0.05 2.19 -0.32; O 9.69 12.04 -0.16; O 0.35 11.56 0.60; O 6.70 3.55 -0.07; O 5.96 5.66 1.63"}}, {"copies": 21, "per_nm²": 14.3, "mean_of_all_copies_eV": {"rev-vdW-DF2": -4.41, "r²SCAN+rVV10": -4.58, "optB88-vdW": -4.57, "RPBE": -3.88}, "in_rev-vdW-DF2": {"copies_by_their_bonds": {"O to 2 Al and 1 Zr": 11, "O to 2 Al": 5, "O to 3 Al and 1 Zr": 2, "O to 3 Al": 2, "O to 2 Al and 2 Zr": 1}, "bonds_to_the_slab_Å": {"O–Al": "1.67 to 1.99", "O–Zr": "2.05 to 2.71"}, "to_the_nearest_other_copy_Å": "2.49 to 2.93", "copies_under_a_slab_atom": 5, "mean_bader_charge_e": -1.65, "work_function_eV": 4.92, "largest_move_of_a_slab_atom_Å": 1.65, "the_last_copy_is_bonded": "O to 3 Al", "the_last_copy's_wavenumbers_cm-1": "323 536 688", "structure_Å": "O 4.83 11.31 1.34; O 6.72 3.56 -0.04; O 7.63 10.11 0.07; O 5.12 2.40 1.78; O 9.51 2.68 0.44; O 9.94 9.76 1.69; O 3.98 4.18 0.31; O 5.41 8.32 0.15; O 2.14 0.11 -0.38; O 0.09 1.89 -0.45; O 6.06 5.68 1.69; O 2.08 2.10 1.64; O -0.13 12.01 1.61; O 2.77 9.54 0.29; O 8.21 7.43 0.61; O 10.59 5.58 0.63; O 0.37 9.06 -0.27; O 0.98 4.40 -0.28; O 1.57 6.61 0.68; O 9.80 -0.08 -0.03; O 7.26 0.79 0.55"}}, {"copies": 24, "per_nm²": 16.3, "mean_of_all_copies_eV": {"rev-vdW-DF2": -4.47, "r²SCAN+rVV10": -4.66, "optB88-vdW": -4.63, "RPBE": -3.91}, "in_rev-vdW-DF2": {"copies_by_their_bonds": {"O to 2 Al and 1 Zr": 13, "O to 2 Al": 5, "O to 3 Al and 1 Zr": 3, "O to 3 Al": 2, "O to 4 Al": 1}, "bonds_to_the_slab_Å": {"O–Al": "1.68 to 2.06", "O–Zr": "2.03 to 2.52"}, "to_the_nearest_other_copy_Å": "2.50 to 2.95", "copies_under_a_slab_atom": 10, "work_function_eV": 5.38, "largest_move_of_a_slab_atom_Å": 1.14, "the_last_copy_is_bonded": "O to 2 Al and 1 Zr", "the_last_copy's_wavenumbers_cm-1": "238 476 616", "structure_Å": "O 1.30 6.51 0.40; O 8.10 7.80 0.44; O 11.58 4.51 0.18; O 9.82 9.94 1.70; O 8.65 5.21 -0.28; O 2.44 9.59 0.50; O -0.23 12.16 1.76; O 9.82 11.85 -0.36; O 7.50 10.66 0.04; O 3.53 7.26 -0.45; O 2.13 3.49 -0.90; O 6.00 6.14 -0.37; O 9.38 2.51 0.34; O 6.06 6.16 2.16; O 5.57 8.75 0.41; O 12.16 1.95 -0.32; O 6.52 3.69 0.24; O 3.80 4.64 0.73; O 2.12 0.18 -0.22; O 2.00 2.30 1.73; O 4.60 11.42 0.47; O 7.05 1.04 1.44; O 4.25 1.95 -0.02; O -0.25 10.06 -0.22"}}, {"copies": 31, "per_nm²": 21.1, "mean_of_all_copies_eV": {"rev-vdW-DF2": -4.62, "r²SCAN+rVV10": -4.81, "optB88-vdW": -4.79, "RPBE": -4.03}, "in_rev-vdW-DF2": {"copies_by_their_bonds": {"O to 2 Al and 1 Zr": 13, "O to 3 Al and 1 Zr": 7, "O to 2 Al": 7, "O to 3 Al": 2, "O to 2 Al and 2 Zr": 1, "O to 4 Al": 1}, "bonds_to_the_slab_Å": {"O–Al": "1.67 to 2.06", "O–Zr": "2.05 to 2.50"}, "to_the_nearest_other_copy_Å": "2.50 to 2.83", "copies_under_a_slab_atom": 20, "work_function_eV": 5.27, "largest_move_of_a_slab_atom_Å": 1.68, "the_last_copy_is_bonded": "O to 2 Al and 1 Zr", "the_last_copy's_wavenumbers_cm-1": "275 516 701", "structure_Å": "O 0.49 5.36 -1.10; O 3.25 8.92 1.87; O 11.36 10.52 -0.85; O 11.04 4.79 1.29; O 3.37 7.33 -0.41; O 8.80 8.90 -0.96; O 10.18 9.78 1.25; O 3.74 4.53 0.66; O 3.62 10.40 -0.84; O 7.98 7.86 1.56; O 10.56 3.79 -1.31; O 8.61 5.30 -0.32; O 11.85 0.12 1.63; O 5.59 8.56 0.26; O 2.07 0.01 -0.01; O 2.18 3.36 -0.96; O 9.34 12.19 -0.34; O 2.03 2.20 1.71; O -0.01 2.08 -0.30; O 5.74 6.03 2.33; O 4.74 11.40 1.17; O 5.99 6.09 -0.20; O 9.15 2.57 0.56; O 7.34 10.57 0.56; O 4.26 1.75 -0.06; O 6.44 3.53 0.55; O 7.20 1.04 2.33; O 6.91 0.95 -0.20; O 1.02 9.05 0.19; O 1.48 6.39 1.05; O 10.93 7.31 0.00"}}, {"copies": 32, "per_nm²": 21.8, "mean_of_all_copies_eV": {"rev-vdW-DF2": -4.61, "r²SCAN+rVV10": -4.8, "optB88-vdW": -4.78, "RPBE": -4.02}, "in_rev-vdW-DF2": {"copies_by_their_bonds": {"O to 2 Al and 1 Zr": 16, "O to 3 Al and 1 Zr": 7, "O to 2 Al": 6, "O to 2 Al and 2 Zr": 1, "O to 3 Al": 1, "O to 4 Al": 1}, "bonds_to_the_slab_Å": {"O–Al": "1.69 to 2.04", "O–Zr": "2.02 to 2.47"}, "to_the_nearest_other_copy_Å": "2.45 to 2.90", "copies_under_a_slab_atom": 21, "mean_bader_charge_e": -1.63, "work_function_eV": 5.06, "largest_move_of_a_slab_atom_Å": 1.73, "the_last_copy_is_bonded": "O to 2 Al and 1 Zr", "the_last_copy's_wavenumbers_cm-1": "304 484 769", "structure_Å": "O 0.34 1.71 -0.97; O 9.05 11.99 -0.25; O 11.38 11.07 -1.01; O 2.03 -0.21 0.13; O 10.00 9.86 1.47; O 1.81 2.18 1.54; O 9.05 2.47 0.62; O 10.53 3.57 -1.12; O 2.98 9.10 1.83; O 2.32 3.43 -1.03; O 0.86 8.96 -0.19; O 7.12 10.31 0.70; O 7.13 0.89 2.38; O 10.48 4.95 1.62; O 8.76 9.11 -1.05; O 4.18 1.62 -0.08; O 6.78 0.83 -0.15; O 10.93 7.08 -0.19; O 3.65 10.34 -0.88; O 4.66 11.30 1.22; O 0.43 4.71 -0.13; O 8.10 7.58 0.85; O 3.65 4.42 0.97; O 8.44 5.16 -0.39; O 1.20 6.57 1.29; O 6.31 3.37 0.65; O 3.20 7.29 -0.24; O 5.45 8.41 0.25; O 1.10 6.72 -1.79; O 5.79 5.93 -0.28; O 5.90 6.00 2.27; O -0.97 12.73 1.06"}}], "denser_layers": "With 33 copies PET-MAD's relaxations left no such layer: two copies came within bonding distance (24 starts); one of the slab's atoms left its site (8 starts). DFT didn't try that count. So the last row is where the search ended, and a real layer may saturate before or after it.", "unevenness": "In rev-vdW-DF2 these counts lie above patches of a thinner and a denser layer: 6 (1.73 eV a cell), 9 (2.68 eV a cell), 12 (2.87 eV a cell), 15 (3.81 eV a cell), 18 (3.78 eV a cell), 21 (4.35 eV a cell), 24 (3.45 eV a cell). Either the copies gather into islands, or the denser layer rebuilds the face, or the cell or the search missed a lower arrangement.", "lower_structures": ["In rev-vdW-DF2, with 15 in the cell, a start in which one of the slab's atoms left its site ended 0.67 eV a cell lower, so that layer is at best metastable.", "In rev-vdW-DF2, with 21 in the cell, a start in which one of the slab's atoms left its site ended 0.85 eV a cell lower, so that layer is at best metastable."], "whether_the_methods_agree_on_further_copies": {"margin_eV": 0.05, "on_each_member's_sign": {"agree": 3, "disagree": 0}, "on_each_pair's_order": {"agree": 0, "disagree": 0, "too_close_to_tell": 3}}, "doubts": ["Some of these results are doubtful; see the notes after them."], "notes_on_the_results": {"doubts": ["With 12, 15, 18, 21, 24, 31, 32 in the cell, atoms of the slab move by up to 1.7 Å, which the listed structures don't show. So those energies include a lifting of atoms or a rebuilding of the face, which wasn't searched for itself. They can lie several eV a cell above the lowest, so no further copy's energy is listed between such a row and the next."]}, "run_times": ["a search for a fragment's layers with the learned potential PET-MAD (119 atoms): 4,190 s on 16 vCPUs (Intel Xeon).", "anneals by molecular dynamics, and relaxations with a learned potential, and not DFT, 10 runs (85 to 116 atoms): 104 to 166 s each on one shared H100.", "relaxations with a learned potential, and not DFT, 10 runs (85 to 116 atoms): 1 to 4 s each on one shared H100.", "rev-vdW-DF2 relaxation of a slab in our DFT code, 41 runs (84 to 116 atoms): 34 to 394 s each on 16 vCPUs (AMD EPYC, Intel Xeon).", "rev-vdW-DF2 single point on a slab in our DFT code, with a search for lower electronic states, 12 runs (84 to 116 atoms): 63 to 961 s each on 16 vCPUs (AMD EPYC, Intel Xeon).", "r²SCAN+rVV10 single point on a slab in our DFT code, with a search for lower electronic states, 11 runs (84 to 116 atoms): 99 to 627 s each on 16 vCPUs (AMD EPYC, Intel Xeon).", "optB88-vdW single point on a slab in our DFT code, with a search for lower electronic states, 11 runs (84 to 116 atoms): 43 to 159 s each on 16 vCPUs (AMD EPYC, Intel Xeon).", "RPBE single point on a slab in our DFT code, with a search for lower electronic states, 11 runs (84 to 116 atoms): 30 to 108 s each on 16 vCPUs (AMD EPYC, Intel Xeon).", "rev-vdW-DF2 force constants of an adsorbate by finite differences in our DFT code, 10 runs (85 to 116 atoms): 78 to 393 s each on 16 vCPUs (AMD EPYC, Intel Xeon)."]}